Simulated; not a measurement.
{"formula": "MgCrBO4", "space_group": "Pnma", "property": "a calculation that gave no result", "of": {"calculation": "magnetocrystalline anisotropy", "settings": {"functional": "r2SCAN", "self-consistent": false}}, "method": {"name": "magnetocrystalline anisotropy, for the crystal as relaxed in r²SCAN+U (U = 1 eV on Cr)", "program": "dft"}, "notes": ["The remaining notes are on the crystal's structure and ground state.", "In our tests on oxides, the gap in r²SCAN with a U missed measured ones by 0.5 eV on average, and was about as often too wide as too narrow.", "r²SCAN+U can choose the wrong magnetic order, or give one to a crystal that really has none."], "structure": {"cell": {"a": 9.939, "b": 5.792, "c": 4.424}, "sites": [["Mg", "4c", 0.2244, 0.25, 0.4886], ["Cr", "4a", 0, 0, 0], ["B", "4c", 0.4088, 0.25, 0.9162], ["O", "4c", 0.0509, 0.25, 0.7268], ["O", "4c", 0.4124, 0.25, 0.245], ["O", "8d", 0.1544, 0.5437, 0.2786]], "relaxed_in": "r²SCAN+U (U = 1 eV on Cr)", "starting_structure": "a guess, made by putting other elements into another crystal's structure, and relaxing or resizing it with learned potentials"}, "ground_state": {"method": "r²SCAN+U", "program": "dft", "energy_above_hull_meV_per_atom": 0, "magnetic_order": "antiferromagnetic"}, "notes_on_the_results": {"notes": ["The anisotropy is not settled, since the spins' response to spin–orbit coupling comes out unstable. An unstable response may be the method's fault, or the calculated collinear order may be no minimum."]}, "run_times": {"this_calculation": ["r²SCAN single point with force-theorem magnetic anisotropy, stopped by an error, 3 runs (28 atoms, 40 k-points, spin-polarised): 45 to 64 s each on 16 vCPUs (AMD EPYC), summing to 2.7 min."]}}